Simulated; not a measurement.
{"formula": "KHAs2O6", "space_group": "P2_1/c", "property": "orbital make-up of the electronic states", "method": {"name": "r²SCAN, with Löwdin's projections of the states", "program": "our DFT code", "known_error": "In our tests on 61 crystals, our DFT code and VASP agreed within 0.05 eV on a centre and 1 point on a share nine times in ten, but another choice of orbitals often changes a share by 10 to 60% of itself, and typically moves a centre by 0.1 eV, or by 0.3 for an early metal's d and 0.7 for a metal's p."}, "notes": ["Our DFT code projects the states on free atoms' orbitals, made orthogonal by Löwdin's method, and our own script averages over energy, so counts and shares are approximate.", "A shell's centre is the mean energy of the middle 80% of its filled states, over all its element's atoms, and its marks are the means around their 10% and 90% points. Its count includes its share of the bonds, so a formally empty shell has one too.", "What a shell has below the lowest energy that is counted, as in the 2s bands of N, O and F, is left out, so its count can be short.", "Energies are from the valence-band top, and states are counted down to −12 eV, or −17 for K 3p and As 4s. A shell may have gaps between its marks, so its centre is a mean and needn't be a level. Weight in a distant band can pull a mark far out, and the centre too.", "The shares of the highest filled and the lowest empty state are means over any states that are degenerate with them. Those within 0.3 eV can differ, since a flatter band nearby can outweigh that state.", "The rest of the states lies in shells that aren't named, such as most elements' outer s, or in no orbital, as between the atoms. At the lowest empty state it is so large that the named shells are a poor description. Most metals' empty p shells aren't projected on, so their neighbours' counts and shares take in part of that weight.", "The remaining notes are on the crystal's structure and ground state.", "The gap in r²SCAN is typically 20 to 30% too narrow, by our tests."], "values": {"filled_shells": {"K 3p": {"electrons_per_atom": 6.0, "centre_eV": -10.55, "lower_mark_eV": -10.6, "upper_mark_eV": -10.5}, "H 1s": {"electrons_per_atom": 0.3, "centre_eV": -6.12, "lower_mark_eV": -9.5, "upper_mark_eV": -3.2}, "As 4s": {"electrons_per_atom": 0.6, "centre_eV": -9.26, "lower_mark_eV": -10.9, "upper_mark_eV": -5.9}, "As 4p": {"electrons_per_atom": 1.2, "centre_eV": -5.13, "lower_mark_eV": -7.8, "upper_mark_eV": -2.6}, "O 2p": {"electrons_per_atom": 5.0, "centre_eV": -2.39, "lower_mark_eV": -6.7, "upper_mark_eV": -0.4}}, "shares_within_0.3_eV_of_the_valence_band_top_percent": {"O 2p": 99, "the rest": 1}, "shares_within_0.3_eV_of_the_conduction_band_bottom_percent": {"As 4s": 31, "O 2p": 29, "As 4p": 2, "H 1s": 1, "the rest": 37}, "shares_of_the_highest_filled_state_percent": {"O 2p": 99, "the rest": 1}, "shares_of_the_lowest_empty_state_percent": {"As 4s": 29, "O 2p": 26, "As 4p": 2, "H 1s": 1, "the rest": 41}}, "structure": {"cell": {"a": 6.073, "b": 9.722, "c": 9.138, "beta": 94.92}, "sites": [["K", "4e", 0.1068, 0.1922, 0.4734], ["H", "4e", 0.0525, 0.5448, 0.2868], ["As", "4e", 0.3422, 0.6119, 0.7558], ["As", "4e", 0.3876, 0.5986, 0.4163], ["O", "4e", 0.1133, 0.56, 0.8228], ["O", "4e", 0.12, 0.6291, 0.3321], ["O", "4e", 0.2985, 0.686, 0.5861], ["O", "4e", 0.335, 0.0698, 0.9948], ["O", "4e", 0.4663, 0.5179, 0.241], ["O", "4e", 0.4902, 0.7325, 0.8621]], "relaxed_in": "r²SCAN", "starting_structure": "a measured one from the Crystallography Open Database"}, "ground_state": {"method": "r²SCAN", "program": "our DFT code", "energy_above_hull_meV_per_atom": 0, "magnetic_order": "none"}, "notes_on_the_results": {"notes": ["The highest energy at which K 3p holds most of the states is −10.36 eV, with no empty range between that and the next filled states."]}, "run_times": {"this_property": ["Our DFT code, r²SCAN single point with density of states (40 atoms, 36 k-points, 324-point k-mesh for the density of states): 88 s on 16 vCPUs (AMD EPYC)."]}}